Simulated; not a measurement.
{"formula": "Ca5V3O13", "space_group": "P6_3/m", "property": "infrared spectrum", "method": {"name": "r²SCAN, from the harmonic vibrations at Γ and the Born charges, with those charges from Berry phases, and with the electronic permittivity in HSE06", "program": "dft", "known_error": "In our tests of r²SCAN on 200 measured infrared and Raman lines of 41 crystals, half of the frequencies were within 1.6% and nine in ten within 7%, soft ones worst, but no intensity was compared with a measurement; none of those tests was on a magnet."}, "notes": ["In our tests HSE06's electronic permittivity was 5% below the measured one in MnO, and 7 to 25% below PBEsol+U's in four oxides.", "By symmetry, the optical modes are 12Ag + 8E1g + 13E2g, seen in Raman spectra alone; 8Au + 12E1u, seen in infrared spectra alone; and 9Bg + 12Bu + 8E2u, seen in neither.", "Only a few kinds of bond are examined in naming a mode's motion, so it may also stretch others.", "The lines are at their harmonic, transverse frequencies. Stability away from Γ wasn't calculated. Intensities are areas, averaged over directions and for a mole of the formula as it's written. A relative one has the largest as 100, and is null where symmetry forbids the line. Brackets give the direction of the field that is absorbed. Only the main shares of the kinetic energy are given.", "The remaining notes are on the crystal's structure and ground state.", "Where the moments lie on non-metals, the gap in r²SCAN can be far narrower than a hybrid functional's.", "r²SCAN can choose the wrong magnetic order, or give one to a crystal that really has none."], "structure": {"cell": {"a": 9.872, "c": 6.879}, "sites": [["Ca", "4f", "1/3", "2/3", 0.0027], ["Ca", "6h", 0.2534, 0.0135, 0.25], ["V", "6h", 0.4037, 0.3733, 0.25], ["O", "2a", 0, 0, 0.25], ["O", "6h", 0.1649, 0.6642, 0.25], ["O", "6h", 0.5313, 0.1369, 0.25], ["O", "12i", 0.0884, 0.3396, 0.5545]], "relaxed_in": "r²SCAN", "starting_structure": "a calculated one from the Materials Project"}, "values": {"infrared_active_lines": 20, "strongest_line_cm-1": 816, "its_intensity_km_per_mol": 5317, "total_intensity_km_per_mol": 14111, "highest_polar_longitudinal_frequency_cm-1": 938, "lines": [{"frequency_cm-1": 30, "symmetry": "E1g", "relative_intensity": null, "raman_active": true, "kinetic_energy": "O 58%, Ca 32%"}, {"frequency_cm-1": 76, "symmetry": "Bg", "relative_intensity": null, "raman_active": false, "kinetic_energy": "O 84%", "motion": "turns VO₄ groups"}, {"frequency_cm-1": 83, "symmetry": "E1u (⊥ c)", "relative_intensity": 3, "raman_active": false, "kinetic_energy": "O 43%, Ca 43%"}, {"frequency_cm-1": 87, "symmetry": "Bu", "relative_intensity": null, "raman_active": false, "kinetic_energy": "O 52%, V 30%, Ca 18%", "motion": "shifts VO₄ groups"}, {"frequency_cm-1": 95, "symmetry": "E2g", "relative_intensity": null, "raman_active": true, "kinetic_energy": "O 48%, Ca 38%"}, {"frequency_cm-1": 100, "symmetry": "E2u", "relative_intensity": null, "raman_active": false, "kinetic_energy": "O 49%, Ca 44%"}, {"frequency_cm-1": 107, "symmetry": "Ag", "relative_intensity": null, "raman_active": true, "kinetic_energy": "O 59%, V 25%, Ca 16%", "motion": "shifts VO₄ groups"}, {"frequency_cm-1": 108, "symmetry": "Au (∥ c)", "relative_intensity": 0, "raman_active": false, "kinetic_energy": "O 96%", "motion": "turns VO₄ groups"}, {"frequency_cm-1": 116, "symmetry": "E1g", "relative_intensity": null, "raman_active": true, "kinetic_energy": "Ca 43%, O 35%, V 21%"}, {"frequency_cm-1": 119, "symmetry": "E2g", "relative_intensity": null, "raman_active": true, "kinetic_energy": "Ca 44%, O 36%, V 21%"}, {"frequency_cm-1": 131, "symmetry": "E2u", "relative_intensity": null, "raman_active": false, "kinetic_energy": "Ca 42%, V 29%, O 29%"}, {"frequency_cm-1": 133, "symmetry": "Ag", "relative_intensity": null, "raman_active": true, "kinetic_energy": "Ca 37%, O 35%, V 29%", "motion": "shifts VO₄ groups"}, {"frequency_cm-1": 148, "symmetry": "Bg", "relative_intensity": null, "raman_active": false, "kinetic_energy": "O 42%, Ca 33%, V 26%"}, {"frequency_cm-1": 153, "symmetry": "E2g", "relative_intensity": null, "raman_active": true, "kinetic_energy": "O 41%, Ca 34%, V 25%", "motion": "shifts VO₄ groups"}, {"frequency_cm-1": 159, "symmetry": "Bg", "relative_intensity": null, "raman_active": false, "kinetic_energy": "O 58%, Ca 41%"}, {"frequency_cm-1": 159, "symmetry": "E1u (⊥ c)", "relative_intensity": 10, "raman_active": false, "kinetic_energy": "O 46%, Ca 41%"}, {"frequency_cm-1": 162, "symmetry": "Au (∥ c)", "relative_intensity": 0, "raman_active": false, "kinetic_energy": "O 59%, Ca 40%"}, {"frequency_cm-1": 169, "symmetry": "Bu", "relative_intensity": null, "raman_active": false, "kinetic_energy": "O 78%, Ca 16%", "motion": "turns VO₄ groups"}, {"frequency_cm-1": 180, "symmetry": "Au (∥ c)", "relative_intensity": 0, "raman_active": false, "kinetic_energy": "O 66%, Ca 33%"}, {"frequency_cm-1": 182, "symmetry": "E1g", "relative_intensity": null, "raman_active": true, "kinetic_energy": "O 53%, Ca 45%"}, {"frequency_cm-1": 196, "symmetry": "Bu", "relative_intensity": null, "raman_active": false, "kinetic_energy": "Ca 47%, V 31%, O 22%"}, {"frequency_cm-1": 197, "symmetry": "E2g", "relative_intensity": null, "raman_active": true, "kinetic_energy": "O 52%, Ca 39%"}, {"frequency_cm-1": 198, "symmetry": "E2u", "relative_intensity": null, "raman_active": false, "kinetic_energy": "O 64%, Ca 31%", "motion": "turns VO₄ groups"}, {"frequency_cm-1": 203, "symmetry": "E1u (⊥ c)", "relative_intensity": 19, "raman_active": false, "kinetic_energy": "Ca 69%, O 21%"}, {"frequency_cm-1": 203, "symmetry": "Bg", "relative_intensity": null, "raman_active": false, "kinetic_energy": "O 60%, V 24%, Ca 16%"}, {"frequency_cm-1": 205, "symmetry": "Bu", "relative_intensity": null, "raman_active": false, "kinetic_energy": "Ca 65%, O 28%"}, {"frequency_cm-1": 207, "symmetry": "E2g", "relative_intensity": null, "raman_active": true, "kinetic_energy": "Ca 52%, O 36%"}, {"frequency_cm-1": 208, "symmetry": "Ag", "relative_intensity": null, "raman_active": true, "kinetic_energy": "O 61%, Ca 29%"}, {"frequency_cm-1": 215, "symmetry": "E1g", "relative_intensity": null, "raman_active": true, "kinetic_energy": "Ca 46%, O 40%"}, {"frequency_cm-1": 216, "symmetry": "E2u", "relative_intensity": null, "raman_active": false, "kinetic_energy": "O 49%, Ca 44%"}, {"frequency_cm-1": 218, "symmetry": "Ag", "relative_intensity": null, "raman_active": true, "kinetic_energy": "Ca 60%, O 20%, V 20%"}, {"frequency_cm-1": 233, "symmetry": "E1u (⊥ c)", "relative_intensity": 3, "raman_active": false, "kinetic_energy": "Ca 44%, O 40%, V 15%"}, {"frequency_cm-1": 236, "symmetry": "Ag", "relative_intensity": null, "raman_active": true, "kinetic_energy": "Ca 60%, O 30%"}, {"frequency_cm-1": 238, "symmetry": "Bu", "relative_intensity": null, "raman_active": false, "kinetic_energy": "Ca 46%, O 33%, V 21%"}, {"frequency_cm-1": 241, "symmetry": "Bg", "relative_intensity": null, "raman_active": false, "kinetic_energy": "O 52%, Ca 41%"}, {"frequency_cm-1": 245, "symmetry": "Au (∥ c)", "relative_intensity": 13, "raman_active": false, "kinetic_energy": "Ca 55%, O 24%, V 21%"}, {"frequency_cm-1": 248, "symmetry": "E2g", "relative_intensity": null, "raman_active": true, "kinetic_energy": "Ca 59%, O 27%"}, {"frequency_cm-1": 256, "symmetry": "E1u (⊥ c)", "relative_intensity": 6, "raman_active": false, "kinetic_energy": "O 49%, Ca 42%"}, {"frequency_cm-1": 284, "symmetry": "Ag", "relative_intensity": null, "raman_active": true, "kinetic_energy": "Ca 79%, O 19%"}, {"frequency_cm-1": 290, "symmetry": "E2g", "relative_intensity": null, "raman_active": true, "kinetic_energy": "O 80%, Ca 18%"}, {"frequency_cm-1": 290, "symmetry": "E1u (⊥ c)", "relative_intensity": 13, "raman_active": false, "kinetic_energy": "O 82%"}, {"frequency_cm-1": 293, "symmetry": "E1g", "relative_intensity": null, "raman_active": true, "kinetic_energy": "O 73%, Ca 24%", "motion": "turns VO₄ groups"}, {"frequency_cm-1": 296, "symmetry": "E2u", "relative_intensity": null, "raman_active": false, "kinetic_energy": "O 63%, Ca 33%"}, {"frequency_cm-1": 301, "symmetry": "Bg", "relative_intensity": null, "raman_active": false, "kinetic_energy": "O 57%, Ca 43%"}, {"frequency_cm-1": 302, "symmetry": "Au (∥ c)", "relative_intensity": 5, "raman_active": false, "kinetic_energy": "O 74%, Ca 25%", "motion": "turns VO₄ groups"}, {"frequency_cm-1": 302, "symmetry": "Bu", "relative_intensity": null, "raman_active": false, "kinetic_energy": "Ca 97%"}, {"frequency_cm-1": 349, "symmetry": "E2u", "relative_intensity": null, "raman_active": false, "kinetic_energy": "O 87%", "motion": "bends VO₄ groups"}, {"frequency_cm-1": 352, "symmetry": "Ag", "relative_intensity": null, "raman_active": true, "kinetic_energy": "O 74%, V 16%", "motion": "bends VO₄ groups"}, {"frequency_cm-1": 354, "symmetry": "Bg", "relative_intensity": null, "raman_active": false, "kinetic_energy": "O 89%", "motion": "bends VO₄ groups"}, {"frequency_cm-1": 358, "symmetry": "E1u (⊥ c)", "relative_intensity": 1, "raman_active": false, "kinetic_energy": "O 82%", "motion": "bends VO₄ groups"}, {"frequency_cm-1": 358, "symmetry": "E1g", "relative_intensity": null, "raman_active": true, "kinetic_energy": "O 86%", "motion": "bends VO₄ groups"}, {"frequency_cm-1": 360, "symmetry": "Au (∥ c)", "relative_intensity": 3, "raman_active": false, "kinetic_energy": "O 78%, V 17%", "motion": "bends VO₄ groups"}, {"frequency_cm-1": 364, "symmetry": "Bu", "relative_intensity": null, "raman_active": false, "kinetic_energy": "O 75%, V 21%", "motion": "bends VO₄ groups"}, {"frequency_cm-1": 368, "symmetry": "E2u", "relative_intensity": null, "raman_active": false, "kinetic_energy": "O 91%", "motion": "bends VO₄ groups"}, {"frequency_cm-1": 368, "symmetry": "E2g", "relative_intensity": null, "raman_active": true, "kinetic_energy": "O 93%", "motion": "bends VO₄ groups"}, {"frequency_cm-1": 394, "symmetry": "E1u (⊥ c)", "relative_intensity": 0, "raman_active": false, "kinetic_energy": "O 86%", "motion": "bends VO₄ groups"}, {"frequency_cm-1": 397, "symmetry": "E1g", "relative_intensity": null, "raman_active": true, "kinetic_energy": "O 89%", "motion": "bends VO₄ groups"}, {"frequency_cm-1": 399, "symmetry": "E2g", "relative_intensity": null, "raman_active": true, "kinetic_energy": "O 70%, V 22%", "motion": "bends VO₄ groups"}, {"frequency_cm-1": 412, "symmetry": "Ag", "relative_intensity": null, "raman_active": true, "kinetic_energy": "O 87%", "motion": "bends VO₄ groups"}, {"frequency_cm-1": 415, "symmetry": "Bg", "relative_intensity": null, "raman_active": false, "kinetic_energy": "O 90%", "motion": "bends VO₄ groups"}, {"frequency_cm-1": 416, "symmetry": "Au (∥ c)", "relative_intensity": 4, "raman_active": false, "kinetic_energy": "O 97%", "motion": "bends VO₄ groups"}, {"frequency_cm-1": 419, "symmetry": "Bu", "relative_intensity": null, "raman_active": false, "kinetic_energy": "O 93%", "motion": "bends VO₄ groups"}, {"frequency_cm-1": 420, "symmetry": "E1u (⊥ c)", "relative_intensity": 6, "raman_active": false, "kinetic_energy": "O 82%, V 17%", "motion": "bends VO₄ groups"}, {"frequency_cm-1": 446, "symmetry": "Ag", "relative_intensity": null, "raman_active": true, "kinetic_energy": "O 81%, V 17%", "motion": "bends VO₄ groups"}, {"frequency_cm-1": 455, "symmetry": "Bu", "relative_intensity": null, "raman_active": false, "kinetic_energy": "O 81%, V 17%", "motion": "bends VO₄ groups"}, {"frequency_cm-1": 461, "symmetry": "E2g", "relative_intensity": null, "raman_active": true, "kinetic_energy": "O 87%", "motion": "bends VO₄ groups"}, {"frequency_cm-1": 802, "symmetry": "E2g", "relative_intensity": null, "raman_active": true, "kinetic_energy": "O 69%, V 31%", "motion": "stretches V–O antisymmetrically"}, {"frequency_cm-1": 814, "symmetry": "Bu", "relative_intensity": null, "raman_active": false, "kinetic_energy": "O 74%, V 26%", "motion": "stretches V–O antisymmetrically"}, {"frequency_cm-1": 815, "symmetry": "Ag", "relative_intensity": null, "raman_active": true, "kinetic_energy": "O 73%, V 26%", "motion": "stretches V–O antisymmetrically"}, {"frequency_cm-1": 816, "symmetry": "E1u (⊥ c)", "relative_intensity": 100, "raman_active": false, "kinetic_energy": "O 67%, V 32%", "motion": "stretches V–O antisymmetrically"}, {"frequency_cm-1": 818, "symmetry": "Au (∥ c)", "relative_intensity": 59, "raman_active": false, "kinetic_energy": "O 68%, V 32%", "motion": "stretches V–O antisymmetrically"}, {"frequency_cm-1": 831, "symmetry": "E1g", "relative_intensity": null, "raman_active": true, "kinetic_energy": "O 67%, V 33%", "motion": "stretches V–O antisymmetrically"}, {"frequency_cm-1": 839, "symmetry": "E2u", "relative_intensity": null, "raman_active": false, "kinetic_energy": "O 68%, V 32%", "motion": "stretches V–O antisymmetrically"}, {"frequency_cm-1": 854, "symmetry": "E2g", "relative_intensity": null, "raman_active": true, "kinetic_energy": "O 65%, V 35%", "motion": "stretches V–O antisymmetrically"}, {"frequency_cm-1": 861, "symmetry": "Bg", "relative_intensity": null, "raman_active": false, "kinetic_energy": "O 67%, V 32%", "motion": "stretches V–O antisymmetrically"}, {"frequency_cm-1": 869, "symmetry": "E1u (⊥ c)", "relative_intensity": 15, "raman_active": false, "kinetic_energy": "O 89%", "motion": "stretches V–O"}, {"frequency_cm-1": 878, "symmetry": "Bu", "relative_intensity": null, "raman_active": false, "kinetic_energy": "O 91%", "motion": "stretches V–O"}, {"frequency_cm-1": 880, "symmetry": "E2g", "relative_intensity": null, "raman_active": true, "kinetic_energy": "O 97%", "motion": "stretches V–O symmetrically"}, {"frequency_cm-1": 882, "symmetry": "Ag", "relative_intensity": null, "raman_active": true, "kinetic_energy": "O 86%", "motion": "stretches V–O"}, {"frequency_cm-1": 887, "symmetry": "E1u (⊥ c)", "relative_intensity": 4, "raman_active": false, "kinetic_energy": "O 75%, V 24%", "motion": "stretches V–O"}, {"frequency_cm-1": 902, "symmetry": "Ag", "relative_intensity": null, "raman_active": true, "kinetic_energy": "O 75%, V 24%", "motion": "stretches V–O antisymmetrically"}, {"frequency_cm-1": 950, "symmetry": "Bu", "relative_intensity": null, "raman_active": false, "kinetic_energy": "O 71%, V 29%", "motion": "stretches V–O antisymmetrically"}]}, "ground_state": {"method": "r²SCAN", "program": "dft", "energy_above_hull_meV_per_atom": 9, "magnetic_order": "antiferromagnetic"}, "notes_on_the_results": {"notes": ["The Born charges, as means over directions and each element's atoms, are 2.56 for Ca, 3.40 for V and −1.77 for O. A line's dipole needn't follow from the mean Born charges, since their principal values run from −3.61 to −0.71 for O.", "The remaining notes are on the crystal's structure and ground state.", "The crystal's relaxation began in space group P6_3 with 42 atoms in the primitive cell, and ended within 0.03 Å of the higher symmetry of space group P6_3/m."]}, "run_times": {"this_property": ["r²SCAN finite-difference Γ-point phonons with their ground state (42 atoms, 36 k-points, spin-polarised): 76 min on 16 vCPUs (AMD EPYC).", "r²SCAN single point with Berry-phase polarisation, 28 runs (42 atoms, 45 k-points, spin-polarised): 2.4 to 6.7 min each on 16 vCPUs (AMD EPYC), summing to 2.3 h.", "HSE06 single point (42 atoms, 12 k-points, spin-polarised): 2.5 min on 16 vCPUs (AMD EPYC).", "HSE06 DFPT permittivity and Born charges with their ground state (42 atoms, 12 k-points, spin-polarised): 25 min on 32 vCPUs (AMD EPYC).", "Together these used 71 vCPU-hours."]}}